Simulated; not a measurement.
{"material": "HfO2 with Y on 6.25% of the cation sites and Nb on 6.25% of the cation sites, as a (001) film at +2% biaxial strain", "wanted": "its permittivity, stiffness and piezoelectric constants", "series": ["Fluorite oxides with 2 Y on cation sites and 2 Nb on cation sites, in a cell of 32 formula units, as a (001) film at +2% strain: the host changes", "HfO2 with 2 Y on cation sites and 2 Nb on cation sites, in a cell of 32 formula units, as a (001) film: the strain changes", "HfO2 with 2 X on cation sites and 2 Nb on cation sites, in a cell of 32 formula units, as a (001) film at +2% strain: the element X changes"], "method": "Plane-wave PAW DFT in our DFT code, at 0 K, in a neutral periodic cell of 32 formula units, Hf28Y2Nb2O64, with a smooth cutoff centred at 570 eV (510 in HSE06). Structures were searched with the learned potential PET-MAD, and relaxed on the forces of r²SCAN+rVV10. The cations are in one fixed quasi-random arrangement. The search for the tetragonal phase leans against forms in which Hf and Zr lose their eighth bond, so such a form can lie lower. The film is a bulk cell with no surfaces, whose plane is held at this strain from the same composition's stress-free polar phase (positive is tensile). It can stretch and shear out of that plane. The other phases are clamped to that plane, each in the lowest of the orientations that fit it best. One that wasn't found may last in an orientation that fits less well. Values in r²SCAN, PBEsol and LDA are each relaxed again in that functional, on its own lattice. Gaps are between the last filled and the first empty level on four k-points that include Γ, after a search for lower electronic states, and HSE06's are on the r²SCAN+rVV10 structures. Optical permittivities and Born charges are by perturbation theory, on k-points that our DFT code refines. The ions' harmonic response, the stiffness and the Berry phases are by finite differences on the k-point (¼, ¼, ¼).", "definitions": "Permittivities are relative and at fixed strain, stiffnesses are at fixed field, and piezoelectric constants are the proper ones. All are those of one domain, with no part from moving walls, hopping defects or a change of phase. Axes 1, 2 and 3 are x, y and z, which lie along or near each cell's a, b and c. In the polar phase a is the long axis, and c points along the polarisation as counted from the fluorite structure. The tetragonal phase has a cell like the fluorite's, and its fourfold axis is that of its largest shift, which is usually a. d33f is along the normal of the film, with the plane across it clamped. A mean is a third of the trace. Stiffnesses are the slopes of the stress in the strained state, and C13 is that of σ3. The effective polar frequency is that at which one vibration with all the Born charges' strength would give the ions' part of the permittivity. The shifts are means along axis 3, for a field or a strain along it, and linearity is tested only there. Coordinations are Hoppe's effective ones.", "known_errors": ["Mean errors of r²SCAN+rVV10 against measurements at room temperature, with marks that were set beforehand: monoclinic and polar fluorites' static permittivity, 17% on 4 values (mark 25%); bulk yttria-stabilised zirconia's static permittivity, 21% on 4 values (mark 20%) and 44% on 1 change with doping, which misses; doped tetragonal and cubic films' static permittivity, 41% on 6 values (mark 25%), which misses; yttria-stabilised zirconia's optical permittivity, 9% on 1 value (mark 10%).", "For HfO2 and its alloys alone, the sizes were off by these amounts: static permittivity −31 to +145% (8 values).", "For ZrO2 and its alloys alone, the sizes were off by these amounts: static permittivity −11 to +27% (6 values); optical permittivity +9% (1 value).", "Laboratories differ by up to about half on these permittivities. Stiffnesses, piezoelectric constants, strained films and uncompensated vacancies weren't checked against measurements.", "Against denser k-meshes, in one or two doped cells, the semilocal permittivities, stiffnesses and e33 moved by 0.2% at most, and the shears' e by under 2%, but the one k-point splits tetragonal HfO2's two equal principal values by up to 6%.", "In 16 polar cells VASP, along our DFT code's patterns of shifts, differed on average by 2.9% in the ions' part of ε33, 3.7% in e33 and 0.6% in C33.", "In 3 doped hafnias, the standard deviation between two or three quasi-random arrangements was 0 to 2% in the monoclinic phase's mean static permittivity, 1 to 5% in the polar one's, 18 to 39% in the tetragonal one's and 7 to 43% in e33.", "In 5 doped zirconias, the standard deviation between two or three quasi-random arrangements was 0 to 1% in the monoclinic phase's mean static permittivity, 1 to 10% in the polar one's, 2 to 7% in the tetragonal one's and 3 to 32% in e33."], "phases": {"polar orthorhombic (Pca2₁)": {"mean_static_permittivity": {"r²SCAN+rVV10": 24.7, "r²SCAN": 26.1, "PBEsol": 26.4, "LDA": 24.4}, "static_permittivity_normal_to_the_film": {"r²SCAN+rVV10": 25.0, "r²SCAN": 26.8, "PBEsol": 26.0, "LDA": 23.7}, "static_permittivity_11_22_33": {"r²SCAN+rVV10": [20.8, 28.5, 25.0], "r²SCAN": [20.9, 30.6, 26.8], "PBEsol": [22.2, 30.9, 26.0], "LDA": [21.4, 28.2, 23.7]}, "mean_optical_permittivity": {"r²SCAN+rVV10": 4.79, "r²SCAN": 4.75, "PBEsol": 5.21, "LDA": 5.24}, "e33_C_per_m2": {"r²SCAN+rVV10": -2.18, "r²SCAN": -2.26, "PBEsol": -2.09, "LDA": -2.11}, "e31_C_per_m2": {"r²SCAN+rVV10": -3.26, "r²SCAN": -4.07, "PBEsol": -3.17, "LDA": -2.43}, "e32_C_per_m2": {"r²SCAN+rVV10": -1.96, "r²SCAN": -2.21, "PBEsol": -1.91, "LDA": -1.69}, "e15_C_per_m2": {"r²SCAN+rVV10": -0.61, "r²SCAN": -0.77, "PBEsol": -0.61, "LDA": -0.46}, "e24_C_per_m2": {"r²SCAN+rVV10": 0.47, "r²SCAN": 0.38, "PBEsol": 0.51, "LDA": 0.58}, "d33f_pm_per_V": {"r²SCAN+rVV10": -6.16, "r²SCAN": -6.6, "PBEsol": -6.19, "LDA": -6.01}, "C11_C22_C33_GPa": {"r²SCAN+rVV10": [241, 371, 357], "r²SCAN": [170, 358, 355], "PBEsol": [236, 355, 342], "LDA": [309, 381, 354]}, "C23_C13_C12_GPa": {"r²SCAN+rVV10": [107, 64, 70], "r²SCAN": [101, 40, 40], "PBEsol": [105, 67, 71], "LDA": [117, 93, 103]}, "C44_C55_C66_GPa": {"r²SCAN+rVV10": [88, 72, 109], "r²SCAN": [85, 56, 98], "PBEsol": [82, 66, 103], "LDA": [89, 82, 117]}, "gap_eV": {"r²SCAN+rVV10": 3.56, "r²SCAN": 3.61, "PBEsol": 3.15, "LDA": 3.14, "HSE06": 4.67}, "lattice_constants_A": {"r²SCAN+rVV10": [5.345, 5.131, 5.0], "r²SCAN": [5.363, 5.143, 5.021], "PBEsol": [5.341, 5.13, 4.996], "LDA": [5.293, 5.089, 4.945]}, "what_explains_them_in_r²SCAN+rVV10": {"angles_deg": [89.7, 90.0, 90.0], "volume_per_cation_site_A3": 34.28, "density_g_per_cm3": 9.665, "by_element": {"Y": {"coordination": 6.7, "bond_A": 2.277, "bader_charge_e": 2.26, "mean_born_charge_e": 3.99, "shift_against_O_pm_per_MV_per_cm": 0.9, "shift_against_O_pm_per_percent_of_strain": -1.97}, "Hf": {"coordination": 6.6, "bond_A": 2.142, "bader_charge_e": 2.73, "mean_born_charge_e": 5.22, "shift_against_O_pm_per_MV_per_cm": 0.84, "shift_against_O_pm_per_percent_of_strain": -1.41}, "Nb": {"coordination": 6.1, "bond_A": 2.04, "bader_charge_e": 2.87, "mean_born_charge_e": 6.12, "shift_against_O_pm_per_MV_per_cm": 0.91, "shift_against_O_pm_per_percent_of_strain": -1.42}, "O": {"coordination": 3.3, "bond_A": 2.139, "bader_charge_e": -1.36, "mean_born_charge_e": -2.6}}, "mean_stress_in_the_plane_GPa": 8.2, "anions'_mean_polar_shift_A": 0.26, "effective_polar_frequency_per_cm": 280, "ions'_part_of_the_permittivity_33": {"linear": 20.3, "between fields of ±1 MV/cm": 20.3}, "with_the_ions_clamped": {"e33_C_per_m2": 0.58, "C33_GPa": 430}, "ions'_part_of_e33_C_per_m2": {"linear": -2.76, "between strains of ±0.5%": -2.76}}}, "tetragonal (P4₂/nmc)": {"not_found": "It relaxed to a structure nearer to the polar phase. It ended 0.08 Å rms from the pure polar phase, with 0 atoms over 0.7 Å from its sites, and 8% of the way to the Pbcn phase."}, "monoclinic (P2₁/c)": {"orientation": "It has its long axis (when stress-free) in the film's plane and its twofold axis in the film's plane.", "mean_static_permittivity": {"r²SCAN+rVV10": 18.3, "r²SCAN": 18.8, "PBEsol": 19.2, "LDA": 18.2}, "static_permittivity_normal_to_the_film": {"r²SCAN+rVV10": 21.0, "r²SCAN": 21.5, "PBEsol": 22.2, "LDA": 21.0}, "static_permittivity's_principal_values": {"r²SCAN+rVV10": [15.0, 18.6, 21.1], "r²SCAN": [15.4, 19.1, 21.7], "PBEsol": [15.8, 19.5, 22.3], "LDA": [15.1, 18.5, 21.1]}, "mean_optical_permittivity": {"r²SCAN+rVV10": 4.64, "r²SCAN": 4.61, "PBEsol": 5.03, "LDA": 5.05}, "gap_eV": {"r²SCAN+rVV10": 3.42, "r²SCAN": 3.43, "PBEsol": 3.01, "LDA": 3.01, "HSE06": 4.5}, "lattice_constants_A": {"r²SCAN+rVV10": [5.345, 5.131, 5.125], "r²SCAN": [5.363, 5.143, 5.137], "PBEsol": [5.341, 5.13, 5.124], "LDA": [5.293, 5.089, 5.081]}, "what_explains_them_in_r²SCAN+rVV10": {"angles_deg": [90.3, 99.6, 90.0], "volume_per_cation_site_A3": 34.65, "density_g_per_cm3": 9.563, "by_element": {"Y": {"coordination": 6.7, "bond_A": 2.244, "bader_charge_e": 2.24, "mean_born_charge_e": 3.96, "shift_against_O_pm_per_MV_per_cm": 0.53}, "Hf": {"coordination": 6.7, "bond_A": 2.124, "bader_charge_e": 2.72, "mean_born_charge_e": 5.16, "shift_against_O_pm_per_MV_per_cm": 0.61}, "Nb": {"coordination": 6.3, "bond_A": 2.037, "bader_charge_e": 2.88, "mean_born_charge_e": 6.17, "shift_against_O_pm_per_MV_per_cm": 0.73}, "O": {"coordination": 3.4, "bond_A": 2.125, "bader_charge_e": -1.35, "mean_born_charge_e": -2.58}}, "mean_stress_in_the_plane_GPa": -0.1, "effective_polar_frequency_per_cm": 338, "ions'_part_of_the_permittivity_33": {"linear": 16.2, "between fields of ±1 MV/cm": 16.3}}}}, "changes": {"from": "HfO2 with Y on 6.25% of the cation sites and Nb on 6.25% of the cation sites, as a (001) film at 0% biaxial strain", "the polar phase's static permittivity normal to the film": {"r²SCAN+rVV10": 2.4, "r²SCAN": 3.3, "PBEsol": 2.5, "LDA": 1.7, "methods_agree_on_the_sign": "yes"}, "the polar phase's e33, in C/m²": {"r²SCAN+rVV10": -0.73, "r²SCAN": -0.92, "PBEsol": -0.71, "LDA": -0.6, "methods_agree_on_the_sign": "yes"}, "the polar phase's d33 with its plane clamped, in pm/V": {"r²SCAN+rVV10": -2.44, "r²SCAN": -3.18, "PBEsol": -2.52, "LDA": -2.11, "methods_agree_on_the_sign": "yes"}}, "r²SCAN+rVV10_structure_of_the_polar_phase": {"cell_A": [[10.69, 0.0, 0.0], [0.0, 10.262, 0.0], [-0.002, 0.044, 10.0]], "fractional_positions": {"Y": "0.9875 0.9937 0.9991; 0.4867 0.4973 0.5006", "Hf": "0.9834 0.9918 0.4989; 0.0156 0.7564 0.7485; 0.0134 0.7572 0.2499; 0.9857 0.4925 0.9991; 0.9853 0.4914 0.5002; 0.0175 0.2557 0.7454; 0.0186 0.2583 0.2504; 0.7663 0.9929 0.7512; 0.7656 0.9922 0.2500; 0.7369 0.7603 0.0046; 0.7326 0.7613 0.5030; 0.7673 0.4931 0.2476; 0.7311 0.2572 0.0011; 0.7357 0.2551 0.4981; 0.4838 0.9913 0.0003; 0.4856 0.9929 0.5039; 0.5132 0.7592 0.7502; 0.5162 0.7589 0.2490; 0.4851 0.4934 0.0000; 0.5132 0.2562 0.7505; 0.2646 0.9893 0.7503; 0.2625 0.9911 0.2477; 0.2334 0.7545 0.9979; 0.2319 0.7578 0.4978; 0.2653 0.4902 0.7501; 0.2666 0.4942 0.2502; 0.2324 0.2567 0.0007; 0.2366 0.2577 0.5009", "Nb": "0.7659 0.4929 0.7506; 0.5147 0.2576 0.2522", "O": "0.8598 0.8506 0.8705; 0.8856 0.8578 0.6247; 0.8622 0.8598 0.3770; 0.8774 0.8490 0.1297; 0.9310 0.5859 0.8160; 0.8138 0.5890 0.5804; 0.9302 0.5926 0.3245; 0.8179 0.5903 0.0715; 0.8524 0.3653 0.8728; 0.8895 0.3585 0.6258; 0.8610 0.3601 0.3758; 0.8897 0.3590 0.1240; 0.9250 0.0980 0.8109; 0.8156 0.0905 0.5679; 0.9317 0.0936 0.3213; 0.8095 0.0961 0.0769; 0.6133 0.8842 0.8770; 0.6358 0.9018 0.6261; 0.6122 0.8916 0.3766; 0.6351 0.8953 0.1255; 0.6874 0.6432 0.8221; 0.5718 0.6737 0.5781; 0.6798 0.6527 0.3283; 0.5700 0.6589 0.0717; 0.6101 0.3920 0.8735; 0.6498 0.3900 0.6307; 0.6111 0.3783 0.3681; 0.6371 0.3916 0.1251; 0.6762 0.1532 0.8292; 0.5666 0.1619 0.5723; 0.6784 0.1569 0.3200; 0.5609 0.1627 0.0798; 0.3637 0.8577 0.8774; 0.3874 0.8598 0.6281; 0.3616 0.8660 0.3772; 0.3893 0.8585 0.1262; 0.4339 0.5923 0.8211; 0.3103 0.5979 0.5784; 0.4258 0.5991 0.3118; 0.3172 0.5882 0.0676; 0.3621 0.3598 0.8801; 0.3807 0.3502 0.6303; 0.3622 0.3524 0.3700; 0.3949 0.3555 0.1294; 0.4312 0.0910 0.8226; 0.3182 0.0898 0.5703; 0.4379 0.1023 0.3197; 0.3171 0.0896 0.0710; 0.1200 0.8837 0.8689; 0.1360 0.8916 0.6224; 0.1093 0.8922 0.3735; 0.1426 0.8838 0.1286; 0.1777 0.6505 0.8246; 0.0626 0.6599 0.5697; 0.1797 0.6573 0.3226; 0.0643 0.6582 0.0709; 0.1089 0.3866 0.8756; 0.1369 0.3930 0.6248; 0.1133 0.3922 0.3763; 0.1408 0.3977 0.1246; 0.1805 0.1537 0.8245; 0.0688 0.1582 0.5703; 0.1843 0.1561 0.3235; 0.0728 0.1686 0.0788"}}, "run_times": ["one phase's search with PET-MAD, and its r²SCAN+rVV10 relaxations in our DFT code, 6 runs (96 atoms): 163 to 267 s each on 8 vCPUs (AMD EPYC).", "one phase's r²SCAN+rVV10 relaxations in our DFT code as a clamped film, with starts and steps from PET-MAD, 3 runs (96 atoms): 223 to 376 s each on 8 vCPUs (Intel Xeon).", "r²SCAN+rVV10 relaxations and responses to fields and strains, for 2 phases, in our DFT code (96 atoms): 4,342 s on 16 vCPUs (Intel Xeon).", "the phases relaxed again in r²SCAN, in our DFT code, with steps from PET-MAD (96 atoms): 160 s on 8 vCPUs (Intel Xeon).", "r²SCAN relaxations and responses to fields and strains, for 2 phases, in our DFT code (96 atoms): 1,860 s on 16 vCPUs (Intel Xeon).", "the phases relaxed again in PBEsol, in our DFT code, with steps from PET-MAD (96 atoms): 194 s on 8 vCPUs (Intel Xeon).", "PBEsol relaxations and responses to fields and strains, for 2 phases, in our DFT code (96 atoms): 1,336 s on 16 vCPUs (Intel Xeon).", "the phases relaxed again in LDA, in our DFT code, with steps from PET-MAD (96 atoms): 177 s on 8 vCPUs (Intel Xeon).", "LDA relaxations and responses to fields and strains, for 2 phases, in our DFT code (96 atoms): 2,298 s on 16 vCPUs (Intel Xeon).", "HSE06 single points in our DFT code, with a search for lower electronic states (96 atoms): 1,913 s on 16 vCPUs (Intel Xeon)."]}